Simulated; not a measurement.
{"formula": "MnSn2Se3", "space_group": "Pnma", "property": "band gap", "method": {"name": "HSE06, without phonons or spin–orbit coupling, but for the values that name the coupling", "program": "dft", "known_error": "In our tests on eight chalcogenides of divalent manganese, HSE06 missed the measured gap by 0.3 eV on average, and was about 1 eV too narrow in the one oxide."}, "notes": ["Whether the gap is direct is judged in the zone of the magnetic cell, which is twice as large as the crystal's primitive cell and folds its bands.", "HSE06 can hold up moments and open a false gap in a compound that is really a metal, as many with one d electron or a mixed valence are.", "That is with the moments along c, and is only an estimate, since a magnet's band edges may be other states in the two methods.", "The remaining notes are on the crystal's structure and ground state.", "r²SCAN+rVV10 can choose the wrong magnetic order, or give one to a crystal that really has none."], "structure": {"cell": {"a": 8.817, "b": 4.155, "c": 17.6}, "sites": [["Mn", "4c", 0.1247, 0.25, 0.1307], ["Sn", "4c", 0.0688, 0.25, 0.7378], ["Sn", "4c", 0.1973, 0.25, 0.4584], ["Se", "4c", 0.0268, 0.25, 0.8952], ["Se", "4c", 0.1498, 0.25, 0.2735], ["Se", "4c", 0.3724, 0.25, 0.0614]], "relaxed_in": "r²SCAN+rVV10", "starting_structure": "a calculated one from the Alexandria database"}, "values": {"band_gap_eV": 0.82, "gap_type": "direct", "least_direct_gap_eV": 0.82, "band_gap_with_spin_orbit_eV": 0.79}, "ground_state": {"method": "r²SCAN+rVV10", "program": "dft", "energy_above_hull_meV_per_atom": 96, "band_gap_eV": 0.58, "band_gap_with_spin_orbit_eV": 0.55, "magnetic_order": "antiferromagnetic"}, "notes_on_the_results": {"notes": ["The gap with spin–orbit coupling is HSE06's, less the 0.03 eV that the coupling takes from the gap in r²SCAN+rVV10 on this structure."]}, "run_times": {"this_property": ["HSE06 single point with band energies, 2 runs (48 atoms, 4 k-points, bands at 2 k-points, spin-polarised): 99 s to 2.2 min each on 32 vCPUs (Intel Xeon).", "PBEsol+U single point, 2 runs (48 atoms, 4 k-points, spin-polarised): 27 to 31 s each on 4 vCPUs (Intel Xeon).", "PBEsol+U search for the lowest filling of the orbitals (48 atoms, 4 k-points, spin-polarised, light settings): 90 s on 4 vCPUs (Intel Xeon).", "Together these used 2.2 vCPU-hours."]}}